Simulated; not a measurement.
{"formula": "Na2ZnGeO4", "space_group": "Pc", "property": "Seebeck coefficient against doping and temperature", "of": {"carriers": "holes"}, "method": {"name": "Boltzmann equation at a constant relaxation time, on HSE06's bands with spin–orbit coupling, as our own script fitted them to its levels and r²SCAN's", "program": "The DFT code and BoltzTraP2 26.3.1", "known_error": "In our only tests with gaps over 1 eV in r²SCAN, on three oxides and TiCoSb, whose gaps reach 2.2 eV, it fell short of all 14 measured coefficients, typically by a third."}, "notes": ["BoltzTraP2 interpolated the bands from 163 k-points that symmetry leaves distinct, and misses further points near the edges by about 2 meV.", "Each mass is that of one parabolic band with as many holes and the same conductivity or Seebeck coefficient.", "The values without an axis are for grains of all orientations side by side. In so low a symmetry the axes are the conductivity's principal ones, which are found anew at each doping and temperature.", "While one sign of carrier conducts, the coefficient depends on how the relaxation time changes with energy, and not on its length. The second set of values has scattering in proportion to the density of states, which in doped crystals missed measurements by more, nearly always falling short, and sometimes had the wrong sign.", "Doping only moves the Fermi level in the static crystal's bands, which is crude at 10²¹ per cm³. Phonon drag and polarons are left out, and whether the crystal can be so doped or so heated isn't calculated.", "The remaining notes are on the crystal's structure and ground state.", "The gap in r²SCAN is typically 20 to 30% too narrow, by our tests."], "caution": "Some of these results are doubtful; see the notes after them.", "values": {"net_doping_per_cm3": [1e+18, 1e+19, 1e+20, 1e+21], "seebeck_coefficient_microvolt_per_K": {"300 K": [770, 572, 374, 187], "600 K": [851, 653, 455, 259], "900 K": [893, 695, 496, 299]}, "seebeck_coefficient_with_scattering_by_density_of_states_microvolt_per_K": {"300 K": [692, 494, 298, 116], "600 K": [805, 607, 409, 217], "900 K": [878, 679, 482, 288]}, "seebeck_coefficient_by_axis_microvolt_per_K": {"best conducting": {"300 K": [768, 570, 372, 183], "600 K": [848, 650, 452, 256], "900 K": [892, 693, 495, 298]}, "second": {"300 K": [742, 544, 346, 154], "600 K": [824, 625, 427, 231], "900 K": [879, 681, 483, 287]}, "third": {"300 K": [865, 666, 469, 277], "600 K": [897, 699, 500, 300], "900 K": [911, 712, 514, 314]}}, "conductivity_over_relaxation_time_1e18_per_ohm_m_s": {"300 K": [0.0036, 0.036, 0.35, 3.1], "600 K": [0.002, 0.02, 0.2, 1.9], "900 K": [0.0014, 0.014, 0.14, 1.4]}, "conductivity_over_relaxation_time_by_axis_1e18_per_ohm_m_s": {"best conducting": {"300 K": [0.0052, 0.052, 0.51, 4.5], "600 K": [0.0028, 0.028, 0.28, 2.6], "900 K": [0.002, 0.02, 0.2, 1.9]}, "second": {"300 K": [0.0042, 0.042, 0.41, 3.3], "600 K": [0.0018, 0.018, 0.18, 1.6], "900 K": [0.0012, 0.012, 0.12, 1.1]}, "third": {"300 K": [0.0013, 0.013, 0.13, 1.4], "600 K": [0.0013, 0.013, 0.13, 1.3], "900 K": [0.0011, 0.011, 0.11, 1.1]}}, "fermi_level_below_the_valence_band_top_eV": {"300 K": [-0.17, -0.11, -0.05, 0.01], "600 K": [-0.41, -0.29, -0.17, -0.05], "900 K": [-0.67, -0.49, -0.31, -0.13]}, "conductivity_mass_in_electron_masses": {"300 K": [7.9, 7.9, 8.0, 9.2], "600 K": [14, 14, 14, 15], "900 K": [20, 20, 20, 21]}, "seebeck_mass_in_electron_masses": {"300 K": [8.5, 8.5, 8.5, 8.6], "600 K": [8.0, 8.0, 8.0, 7.9], "900 K": [7.4, 7.4, 7.3, 7.3]}, "highest_power_factor_over_relaxation_time_1e10_W_per_m_K2_s": {"300 K": 11, "600 K": 12, "900 K": 12}, "doping_at_that_power_factor_per_cm3": {"300 K": 1e+21, "600 K": 1e+21, "900 K": 1e+21}, "seebeck_coefficient_at_that_power_factor_microvolt_per_K": {"300 K": 187, "600 K": 259, "900 K": 299}, "gap_of_these_bands_eV": 4.55}, "structure": {"cell": {"a": 5.314, "b": 5.573, "c": 8.9, "beta": 126.57}, "sites": [["Na", "2a", 0, 0.1793, 0], ["Na", "2a", 0.2526, 0.3197, 0.7552], ["Zn", "2a", 0.5157, 0.1864, 0.5054], ["Ge", "2a", 0.7675, 0.3157, 0.2527], ["O", "2a", 0.1222, 0.2939, 0.2784], ["O", "2a", 0.4788, 0.1544, 0.0501], ["O", "2a", 0.658, 0.3795, 0.7268], ["O", "2a", 0.8331, 0.206, 0.4584]], "relaxed_in": "r²SCAN", "starting_structure": "a measured one from the Crystallography Open Database"}, "ground_state": {"method": "r²SCAN", "program": "dft", "energy_above_hull_meV_per_atom": 0, "magnetic_order": "none"}, "notes_on_the_results": {"notes": ["The holes are so heavy that they may hop rather than move in bands, which the calculation assumes.", "The bands are r²SCAN's, corrected by a fit to HSE06's own levels at 41 k-points. Near the edges the fit misses a point that is left out of it by about 3 meV, on average.", "The bands have a gap of 4.55 eV, against a gap of 3.31 eV in r²SCAN with spin–orbit coupling.", "Within 0.3 eV of their top, the valence bands have maxima at the zone-boundary point k = (0, 0.5, 0) (one valley), at the zone-boundary point k = (0.5, 0, 0) (one valley, in one spin–orbit branch, 0.05 eV lower), at Γ (one valley, 0.06 eV lower), at the zone-boundary point k = (0.5, 0, 0) (one valley, 0.07 eV lower) and further off at other points. Here k is in the reciprocal axes of the conventional cell. Valleys with a barrier of under 15 meV between them count as one. Where the coupling parts the spins, a valley that is named for a point may lie beside it.", "The highest power factor is sought among the dopings of 10¹⁷ to 10²¹ per cm³ that give the coefficient the carriers' own sign, and leave the Fermi level within 0.5 eV of the gap. At 300, 600 and 900 K it is still rising at one of those limits."]}, "run_times": {"this_property": ["r²SCAN+SOC single point with band energies, 5 runs (16 atoms, 48 k-points): from 12 s (bands at 11 k-points) to 39 s (bands at 46 k-points) on 16 vCPUs, summing to 2.1 min.", "Gaussian-process model of a hybrid's correction to the bands, 3 runs: 1 to 2 s each on 4 vCPUs (AMD EPYC), summing to 4 s.", "HSE06+SOC single point with band energies, 2 runs (16 atoms, 24 k-points, light settings): 3.5 min (bands at 12 k-points) and 3.8 min (bands at 18 k-points) on 16 vCPUs (Intel Xeon).", "BoltzTraP2, band interpolation and Boltzmann transport (16 atoms, 26 bands, 163 irreducible k-points): 9 s on 4 vCPUs (AMD EPYC).", "BoltzTraP2, band interpolation and search for valleys (16 atoms, 26 bands, 163 irreducible k-points): 4 s on 4 vCPUs (AMD EPYC).", "Together these used 2.6 vCPU-hours."]}}